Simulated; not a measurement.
{"formula": "ZrCoGe3", "space_group": "Pbcm", "property": "relaxed structure and formation energy", "method": {"name": "r²SCAN", "program": "dft", "known_error": "On magnetic metals in our tests, it missed measured formation enthalpies by 0.08 eV per atom and volumes by 2% on average. Its competing phases and elements may have used any of our builds. Put on one zero, their energies agreed within 0.13 meV per atom in nine of ten, but about one magnetic run in fifty ended in another state."}, "notes": ["A learned potential took the relaxation's first steps, and DFT finished it. No distortion of lower symmetry was looked for, except any that an order of spins or orbitals brings, so the crystal may be unstable against one.", "The hull is built from a list of measured and predicted phases of these elements, in the same method. Most of those were relaxed by a learned potential and then loosely by DFT, which in a few left the potential's cell as it was.", "In our tests the cohesive energies of 22 transition metals missed by 0.4 eV per atom on average, and a compound carries its elements' errors in proportion.", "The states at the Fermi level are averaged over about 0.1 eV.", "A label such as Ge1 counts that element's sites, in the structure's order.", "The formation energy is relative to ω-Zr (lower in r²SCAN than its usual form), ferromagnetic fcc Co (lower in r²SCAN than its usual form) and diamond Ge.", "Our list of phases has no other structure of this formula, so none was compared.", "r²SCAN puts the magnetic metals Cr, Fe and Co too low in energy beside many of their compounds, so one that has been made can seem unstable, most of all where that element is among its competing phases. In our tests, the formation energies of CoSb, Co₂P, Zr₂Co, HfCo₂, FeGe, FeSi and Cr₃Si lay about 0.1 to 0.2 eV per atom above measured ones, but those of Pt's alloys with Cr or Fe (CrPt₃, FePt, FePt₃ and Fe₃Pt) lay about as far below.", "r²SCAN can give a metal moments that are too large, or that the real one lacks, and can choose the wrong order."], "caution": "Some of these results are doubtful; see the notes after them.", "structure": {"cell": {"a": 11.302, "b": 5.393, "c": 5.328}, "sites": [["Zr", "4d", 0.194, 0.0024, 0.25], ["Co", "4c", 0.3962, 0.25, 0], ["Ge", "4c", 0.0011, 0.25, 0], ["Ge", "4d", 0.2776, 0.5184, 0.25], ["Ge", "4d", 0.4421, 0.8964, 0.25]], "relaxed_in": "r²SCAN", "before_relaxation": {"source": "a calculated one from the Alexandria database", "space_group": "Pbcm", "cell": {"a": 11.361, "b": 5.439, "c": 5.342}, "sites": [["Zr", "4d", 0.1942, 0.0024, 0.25], ["Co", "4c", 0.3948, 0.25, 0], ["Ge", "4c", 0.0015, 0.25, 0], ["Ge", "4d", 0.2742, 0.519, 0.25], ["Ge", "4d", 0.4413, 0.893, 0.25]]}}, "values": {"formation_energy_eV_per_atom": -0.397, "energy_above_hull_meV_per_atom": 24, "cohesive_energy_eV_per_atom": 4.81, "band_gap_eV": 0.0, "states_at_fermi_level_per_eV_per_atom": 0.43, "unenhanced_sommerfeld_coefficient_mJ_per_K2_per_mol_of_atoms": 1.01, "density_g_per_cm3": 7.53, "volume_Å3_per_atom": 16.24, "magnetic_order": "antiferromagnetic", "kind_of_order_is_decided_in_this_method": false, "net_moment_μB_per_formula_unit": 0.0, "dimensions_of_bonding": 3, "is_polar": false, "nearest_neighbours_Å": {"Co–Ge": 2.38, "Ge–Ge": 2.66, "Zr–Ge": 2.78}, "neighbours": {"Zr": "9 Ge at 2.78 to 2.94 Å and 2 Co at 2.96 Å", "Co": "6 Ge (4 at 2.38 and 2 at 2.40 Å), 2 Co at 2.66 Å and 2 Zr at 2.96 Å", "Ge1": "4 Ge (2 at 2.66 and 2 at 2.70 Å) and 4 Zr (2 at 2.88 and 2 at 2.91 Å)", "Ge2": "2 Co at 2.38 Å (68° apart), 1 Ge at 2.76 Å and 4 Zr (1 at 2.78, 2 at 2.83 and 1 at 2.94 Å)", "Ge3": "4 Co (2 at 2.38 and 2 at 2.40 Å), 1 Ge at 2.76 Å and 1 Zr at 2.86 Å"}, "shortest_distances_of_other_pairs_Å": {"Zr–Zr": 3.77}, "lowest_mixture_of_other_formulas": [{"formula": "Zr4Co7Ge6", "space_group": "Im-3m", "share_of_atoms": 0.486, "formation_energy_eV_per_atom": -0.535, "structure_is_from": "the Materials Project"}, {"formula": "ZrGe2", "space_group": "Cmcm", "share_of_atoms": 0.257, "formation_energy_eV_per_atom": -0.625, "structure_is_from": "the Materials Project"}, {"formula": "Ge", "share_of_atoms": 0.257}], "energy_above_that_mixture_meV_per_atom": 24}, "notes_on_the_results": {"notes": ["The relaxed crystal is itself among the listed phases, one from Alexandria.", "The magnetic order is undecided, since the lowest states are too close to rank with confidence."]}, "run_times": {"relaxation_and_ground_state": ["The learned potential PET-OMat, first guess at the structure, which DFT may not use (20 atoms): 9 s on 4 vCPUs (Intel Xeon).", "r²SCAN single point, 2 runs (spin-polarised): 3 s (20 atoms, 36 k-points) and 5 s (40 atoms, 60 k-points, light settings) on one H100 GPU.", "r²SCAN single point, 12 runs: from 13 s (20 atoms, 100 k-points, light settings) to 5.0 min (20 atoms, 294 k-points, spin-polarised) on 4 vCPUs, summing to 23 min.", "r²SCAN single point, 6 runs (spin-polarised): from 17 s (20 atoms, 100 k-points, light settings) to 46 s (40 atoms, 60 k-points, light settings) on 16 vCPUs, summing to 2.8 min.", "r²SCAN relaxation (20 atoms, 144 k-points, spin-polarised, 7 steps): 54 s on 16 vCPUs (Intel Xeon).", "r²SCAN relaxation (20 atoms, 144 k-points, spin-polarised, 5 steps): 2.8 min on 4 vCPUs (AMD EPYC 9R45).", "r²SCAN single point, 3 runs (spin-polarised, light settings): from 8.3 min (40 atoms, 50 k-points) to 18 min (20 atoms, 100 k-points) on 4 vCPUs (Intel Xeon), summing to 40 min.", "r²SCAN single point (40 atoms, 60 k-points, spin-polarised, light settings): 3.8 min on 16 vCPUs (AMD EPYC).", "r²SCAN single point with band energies (20 atoms, 294 k-points, bands at 152 k-points, spin-polarised): 2.5 min on 16 vCPUs (Intel Xeon 6975P-C).", "Together these used 7.1 vCPU-hours and 8 s of an H100."]}}